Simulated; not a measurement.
{"property": "formation energy and charge levels of a defect in a 2D semiconductor or insulator", "host": "monolayer h-BN (honeycomb)", "formula": "BN", "defect": "Ga on a site of B beside O on a site of N", "symbol": "Ga_B–O_N", "series": ["Atoms on a site of B, beside O on a site of N, in monolayer h-BN, with what is put in changing", "Monolayers with Ga on the site of a cation beside O on the site of an anion, with the host changing"], "method": "Plane-wave PAW DFT in our DFT code, on a free-standing monolayer that repeats only in its plane, with no symmetry and no vibrations. r²SCAN+rVV10 made 65 rough relaxations in a cell of 50 sites at one k-point, from different sites, remade bonds, random moves and net spins, and from the lowest neutral shapes among 120 relaxations in a learned potential. The search had no starts from the learned potential PET-MAD. In 3,051 other cases its starts gave a neutral form over 0.1 eV (4% of a typical gap) below the other first starts' in 1.0%, and such a form of another defect in 2.4%. That test covered only neutral states. r²SCAN+rVV10 relaxed the lowest few at each charge in the main cell of 162 sites at Γ, and HSE06, which has no dispersion here, relaxed the lowest few of those, and each charge's shape at the next. r²SCAN+rVV10 also tried HSE06's lowest. rev-vdW-DF2 relaxed only r²SCAN+rVV10's lowest, or failing that HSE06's. Each of these three functionals has its own lattice, which is held. Forces were brought under 0.025 eV/Å. The charges from −2 to +2 were tried. The screened hybrid is a single point on HSE06's structure. It is r²SCAN with a share of exact exchange that follows the sheet's calculated screening, from 18% at short range to 100% at long range. Spin–orbit coupling is only in the values that name it, which are single points with any moment along the normal. Each listed charge's lowest state in the main cell was tested by our DFT code's search for lower electronic states. A charged cell is corrected to a lone defect by our own form of the dielectric-slab correction (after Komsa and others, Phys. Rev. X 4, 031044), with r²SCAN+rVV10's static polarisabilities and the far atoms' potentials.", "lab_check_and_known_error": "This kind missed its lab check for levels, sites and ionisation energies, and passed it for the type of doping. The levels were measured by tunnelling in Mo and W dichalcogenides on substrates, while these sheets are free, and are themselves uncertain by 0.1 to 0.35 eV. With spin–orbit shifts added, HSE06's one-electron levels missed 21 measured depths by 0.30 eV on average (14% of the gap, against a mark of 10%), mostly by being shallower, and ordered 87% of clearly different pairs rightly. Its charge transition levels missed 12 by 0.29 eV (15%), the screened hybrid's by 0.27 (14%), and both ordered only 55% rightly. HSE06 had the measured type of doping in 24 of 26 cases, and the site, shape or spin in 10 of 14, some of them measured on thicker crystals, and two hosts' ionisation energies missed by 3% on average. Before doubtful measurements were set aside those were 25 of 29, 10 of 15 and, for three hosts, 6%. No formation energy was checked against a measurement. In r²SCAN+rVV10, and mostly in Mo and W dichalcogenides, a cell about twice as large moved formation energies and levels by 0.02 eV on average (under 1% of the mean energy or gap), though a shallow carrier's can move by 0.2. In that functional VASP repeated 49 formation energies to 0.02 eV on average (0.7% of their mean size), and 99 levels to under 0.01 eV (0.3% of the gap). In 59 cases from across this kind, a search with three times the starts found an HSE06 state that was over 0.1 eV lower (4% of a typical gap) at 10 of 195 charges, by up to 0.85 eV, though at none in a Mo or W dichalcogenide.", "definitions": "A defect counts as named while its guests stay near their sites and no other atom leaves its own by most of a bond. Other defects of the same atoms, such as swaps, weren't searched in full. Charge transition levels are thermodynamic, between the lowest shapes and spins found at each charge, and include the weakly screened energy of charging a sheet in vacuum. Of the band gaps, only the screened hybrid's and G₀W₀'s have that energy too, so a level just beyond another method's edge (a negative depth) can be inside a free sheet's gap. The screened hybrid's depths can be a few tenths of an eV too large, as its gap is mostly wider than G₀W₀'s and lacks spin–orbit coupling. A substrate or a dielectric would narrow the gap, and make donors and acceptors shallower. A carrier spreads over the cell if its mean weight on the outer half of the atoms is over 60% of that on all. A charge that is only such a carrier isn't counted, and a method that doesn't hold a charge has no value for its levels. A defect that is positive at mid-gap acts as a donor, and one that is negative as an acceptor, while a neutral one may still be a deep trap. There two charges are given where a level lies within 0.1 eV, and a neutral defect's spread carrier counts as given up. The screening length is 2π times the in-plane polarisability. One-electron levels are Kohn–Sham eigenvalues above that method's valence band, aligned by the far atoms with no charge correction. They're among the ten bands on either side of the last filled one, less those that spread over the cell. Without spin or spin–orbit coupling each holds two electrons. HSE06's solid reservoirs have r²SCAN+rVV10's cells, which are scaled to its own minimum unless they hold layers, chains or molecules. In a limit that is rich in one of the host's elements, the monolayer sets the other's, and no further compound is considered. A method in which the monolayer is unstable against its elements has no such limits. Heights count from the bent sheet, and nearest atoms are in Å from the defect's middle, with z along the normal. Moments are Hirshfeld's. A small v is a vacancy.", "notes": ["The bottom of this sheet's conduction band is a weakly bound state near the vacuum level, so depths from it are less sure.", "Ga_B–O_N(+1) bends or strains the whole cell, so its energy depends on the cell's size.", "Ga_B–O_N(-1) bends or strains the whole cell, so its energy depends on the cell's size.", "At the charge +2, r²SCAN+rVV10 didn't hold a further hole at the defect.", "In r²SCAN+rVV10 the level to the charge -2 lies well inside the conduction band, and isn't listed."], "host_values": {"lattice_constants_Å": {"HSE06": [2.495], "r²SCAN+rVV10": [2.499], "rev-vdW-DF2": [2.509]}, "bonds_in_HSE06_Å": {"B–N": [1.44]}, "band_gap_eV": {"HSE06": 5.67, "screened hybrid": 7.72, "r²SCAN+rVV10": 5.21, "rev-vdW-DF2": 4.36, "r²SCAN+rVV10 with spin–orbit coupling": 5.21, "G₀W₀ from r²SCAN, on HSE06's structure": 7.34}, "valence_band_from_the_vacuum_eV": {"HSE06": -6.57, "screened hybrid": -7.85, "r²SCAN+rVV10": -6.04, "rev-vdW-DF2": -5.97, "r²SCAN+rVV10 with spin–orbit coupling": -6.04}, "static_screening_length_in_r²SCAN+rVV10_Å": 8.6, "formation_energy_eV_per_formula_unit": {"HSE06": -2.67, "r²SCAN+rVV10": -2.69, "rev-vdW-DF2": -2.55}}, "formation_energy_when_neutral_eV": {"caution": "Some of these results are doubtful; see the notes after them.", "from solid Ga (Cmce), O₂ gas, α-B and N₂ gas": {"HSE06": 2.6, "r²SCAN+rVV10": 2.46, "rev-vdW-DF2": 2.47}, "on the two limits": "They are lower bounds, since a guest's own compounds with the host's elements may form first, which can raise them by several eV.", "B-rich, with Ga from solid Ga (Cmce) and O from O₂ gas": {"HSE06": -0.07, "r²SCAN+rVV10": -0.22, "rev-vdW-DF2": -0.08}, "N-rich, with Ga from solid Ga (Cmce) and O from O₂ gas": {"HSE06": -0.07, "r²SCAN+rVV10": -0.22, "rev-vdW-DF2": -0.08}, "notes_on_the_results": {"caution": ["The defect bends or strains the whole cell, so its energies depend on the cell's size, and a substrate would change them."]}}, "energy_to_part_it_into_its_two_neutral_defects_eV": {"HSE06": 3.26, "r²SCAN+rVV10": 3.2, "rev-vdW-DF2": 3.13}, "charge_with_the_Fermi_level_at_mid_gap": {"HSE06": "0", "screened hybrid": "0", "r²SCAN+rVV10": "0", "rev-vdW-DF2": "0"}, "charges_stable_within_the_gap": {"HSE06": [1, 0, -1], "screened hybrid": [1, 0, -1]}, "charge_transition_levels": [{"transition": "(+1/0)", "from_the_vacuum_eV": {"HSE06": -5.36, "screened hybrid": -5.5, "r²SCAN+rVV10": -5.45, "rev-vdW-DF2": -5.55, "r²SCAN+rVV10 with spin–orbit coupling": -5.45}, "above_the_valence_band_eV": {"HSE06": 1.2, "screened hybrid": 2.35, "r²SCAN+rVV10": 0.59, "rev-vdW-DF2": 0.42, "r²SCAN+rVV10 with spin–orbit coupling": 0.6}, "below_the_conduction_band_eV": {"HSE06": 4.46, "screened hybrid": 5.37, "r²SCAN+rVV10": 4.61, "rev-vdW-DF2": 3.94, "r²SCAN+rVV10 with spin–orbit coupling": 4.61}}, {"transition": "(0/-1)", "from_the_vacuum_eV": {"HSE06": -2.57, "screened hybrid": -2.53, "r²SCAN+rVV10": -2.59, "rev-vdW-DF2": -3.04, "r²SCAN+rVV10 with spin–orbit coupling": -2.59}, "above_the_valence_band_eV": {"HSE06": 4.0, "screened hybrid": 5.32, "r²SCAN+rVV10": 3.45, "rev-vdW-DF2": 2.93, "r²SCAN+rVV10 with spin–orbit coupling": 3.45}, "below_the_conduction_band_eV": {"HSE06": 1.67, "screened hybrid": 2.4, "r²SCAN+rVV10": 1.75, "rev-vdW-DF2": 1.43, "r²SCAN+rVV10 with spin–orbit coupling": 1.75}}], "agreement_of_the_methods": "HSE06, r²SCAN+rVV10 and rev-vdW-DF2 agree on the sign of the formation energy from the elements, and span 0.14 eV, or 5% of the largest. HSE06, screened hybrid, r²SCAN+rVV10 and rev-vdW-DF2 agree on its charge at mid-gap. From the vacuum, the 4 functionals' (+1/0) levels span 0.19 eV, or 3% of HSE06's gap. From the vacuum, the 4 functionals' (0/-1) levels span 0.51 eV, or 9% of HSE06's gap.", "states": [{"charge": 1, "method": "HSE06", "net_spin_μB": 0, "structure": "One Ga lies 0.65 Å along the normal and 0.06 Å sideways from a site of B, with 2 N at 1.74 Å and 1 O at 1.83 Å. One O lies 0.31 Å along the normal and 0.24 Å sideways from a site of N, with 2 B at 1.46 Å and 1 Ga at 1.83 Å. The two sites are 1.44 Å apart. The sheet bends by 1.0 Å across the cell. The Ga and the O are 1.83 Å apart.", "Bader_charges_e": ["Ga +1.74", "O -1.56"], "one_electron_levels_in_the_gap_eV": {"HSE06": ["3.32: empty, 58% on Ga, 22% on N, 10% on O, 9% on B", "5.27 (×2): empty, 71% on B, 22% on N, 5% on O", "5.51: empty, 48% on B, 40% on N, 6% on Ga, 6% on O"], "r²SCAN+rVV10 with spin–orbit coupling": ["2.53 (×2): empty", "4.53 (×4): empty", "4.97 (×2): empty", "5.01 (×2): empty", "5.04 (×2): empty", "5.12 (×2): empty"]}, "charge_correction_eV": 0.93, "nearest_atoms": ["Ga 0.00 -0.60 -1.54", "O 0.00 1.14 -0.97", "B -1.31 1.72 -0.70", "B 1.31 1.72 -0.70", "N 1.52 -1.39 -1.25", "N -1.52 -1.39 -1.24", "N -1.26 3.10 -0.45", "N 1.26 3.10 -0.46", "N 2.49 0.90 -0.71", "N -2.49 0.90 -0.70", "B 1.33 -2.78 -0.89", "B -1.32 -2.78 -0.89", "B 2.61 -0.57 -0.81", "B -2.61 -0.57 -0.80", "B 0.00 3.82 -0.38", "N 0.00 -3.42 -0.85"]}, {"charge": 0, "method": "HSE06", "net_spin_μB": 1, "structure": "One Ga lies 1.21 Å along the normal from a site of B, with 2 N at 1.85 Å and 1 O at 2.04 Å. One O lies 0.17 Å along the normal and 0.16 Å sideways from a site of N, with 2 B at 1.41 Å and 1 Ga at 2.04 Å. The two sites are 1.45 Å apart. The sheet bends by 0.8 Å across the cell. The Ga and the O are 2.04 Å apart.", "largest_moments_μB": ["Ga 0.72", "N 0.07", "N 0.07"], "Bader_charges_e": ["Ga +1.20", "O -1.61"], "one_electron_levels_in_the_gap_eV": {"HSE06": ["0.10: up, filled, 87% on N, 12% on B", "1.31: up, filled, 63% on Ga, 24% on N, 7% on B, 5% on O", "0.13: down, filled, 86% on N, 13% on B", "3.75: down, empty, 67% on Ga, 18% on N, 9% on B, 5% on O"], "r²SCAN+rVV10 with spin–orbit coupling": ["0.14: filled", "0.17: filled", "1.10: filled", "3.00: empty", "5.19 (×2): empty"]}, "nearest_atoms": ["Ga 0.00 -0.53 -1.92", "O 0.00 1.07 -0.65", "B -1.26 1.68 -0.47", "B 1.26 1.68 -0.47", "N 1.42 -1.33 -1.04", "N -1.42 -1.33 -1.04", "N -1.25 3.08 -0.25", "N 1.25 3.08 -0.25", "N -2.48 0.91 -0.52", "N 2.48 0.91 -0.52", "B 2.54 -0.57 -0.63", "B -2.54 -0.57 -0.64", "B 1.29 -2.72 -0.74", "B -1.29 -2.72 -0.74", "B 0.00 3.80 -0.19", "N 0.00 -3.42 -0.73"]}, {"charge": -1, "method": "HSE06", "net_spin_μB": 0, "structure": "One Ga lies 1.57 Å along the normal from a site of B, with 2 N at 2.01 Å. One O lies 0.09 Å along the normal and 0.12 Å sideways from a site of N, with 2 B at 1.38 Å. The two sites are 1.44 Å apart. The sheet bends by 0.7 Å across the cell. The Ga and the O are 2.45 Å apart.", "Bader_charges_e": ["Ga +0.60", "O -1.64"], "one_electron_levels_in_the_gap_eV": {"HSE06": ["0.16: filled, 85% on N, 14% on B", "0.19: filled, 85% on N, 13% on B", "0.90: filled, 81% on N, 14% on B", "1.42: filled, 79% on N, 18% on B", "2.97: filled, 69% on Ga, 20% on N, 8% on B"], "r²SCAN+rVV10 with spin–orbit coupling": ["0.17 (×2): filled", "0.22 (×2): filled", "0.93 (×2): filled", "1.48 (×2): filled", "2.75 (×2): filled"]}, "charge_correction_eV": 0.97, "nearest_atoms": ["Ga 0.00 -0.50 -2.18", "O 0.00 1.03 -0.27", "B -1.23 1.65 -0.28", "B 1.23 1.65 -0.28", "N 1.38 -1.31 -0.96", "N -1.38 -1.31 -0.96", "N -1.25 3.09 -0.17", "N 1.25 3.09 -0.17", "N 2.47 0.90 -0.37", "N -2.47 0.90 -0.37", "B 2.49 -0.58 -0.54", "B -2.49 -0.58 -0.54", "B 1.28 -2.68 -0.68", "B -1.28 -2.68 -0.68", "B 0.00 3.80 -0.13", "N 0.00 -3.42 -0.68"]}], "lowest_neutral_shapes_of_the_search": [{"method": "r²SCAN+rVV10, roughly, in the small cell", "above_the_lowest_eV": 0.0, "net_spin_μB": 1, "structure": "One Ga lies 1.20 Å along the normal from a site of B, with 2 N at 1.85 Å and 1 O at 2.03 Å. One O lies 0.11 Å along the normal and 0.14 Å sideways from a site of N, with 2 B at 1.42 Å and 1 Ga at 2.03 Å. The two sites are 1.44 Å apart. The sheet bends by 0.5 Å across the cell. The Ga and the O are 2.03 Å apart."}, {"method": "r²SCAN+rVV10, roughly, in the small cell", "above_the_lowest_eV": 2.29, "net_spin_μB": 1, "structure": "One Ga lies 0.43 Å along the normal and 0.32 Å sideways from a site of B, with 2 N at 1.81 Å, 1 O at 1.81 Å and 2 B at 2.38 and 2.46 Å. One O lies 1.35 Å along the normal and 0.54 Å sideways from a site of N, with 1 B at 1.38 Å and 1 Ga at 1.81 Å. From it, that site's other neighbours are 1 B at 2.51 Å. The two sites are 1.44 Å apart. The sheet bends by 0.6 Å across the cell. The Ga and the O are 1.82 Å apart."}], "run_times": ["r²SCAN+rVV10 single point in our DFT code (50 atoms): 9 s on 4 vCPUs (AMD EPYC).", "r²SCAN+rVV10 rough relaxations of the search, up to eight in turn, in our DFT code, 15 runs (50 atoms): 33 to 3,250 s each on 4 vCPUs (AMD EPYC 9755).", "relaxations with a learned potential, and not DFT (50 atoms): 4 s on one shared H100.", "r²SCAN+rVV10 single point in our DFT code, 5 runs (162 atoms): 28 to 129 s each on 16 vCPUs (AMD EPYC, AMD EPYC 9755).", "r²SCAN+rVV10 relaxation in our DFT code, 5 runs (162 atoms): 209 to 1,339 s each on 16 vCPUs (AMD EPYC 9755, Intel Xeon 6975P-C).", "HSE06 single point in our DFT code (162 atoms): 16 s on one H200.", "HSE06 relaxation in our DFT code, 7 runs (162 atoms): 15 to 35 s each on one H100.", "HSE06 search for a lower electronic state in our DFT code, 3 runs (162 atoms): 32 to 38 s each on one H100.", "r²SCAN+rVV10 search for a lower electronic state in our DFT code, 3 runs (162 atoms): 171 to 254 s each on 16 vCPUs (AMD EPYC 9755).", "screened hybrid single point in our DFT code (162 atoms): 33 s on one H200.", "screened hybrid single point with a search for a lower electronic state in our DFT code, 3 runs (162 atoms): 38 to 76 s each on one H100.", "rev-vdW-DF2 single point in our DFT code (162 atoms): 27 s on 16 vCPUs (AMD EPYC).", "rev-vdW-DF2 relaxation with a search for a lower electronic state in our DFT code, 3 runs (162 atoms): 154 to 243 s each on 16 vCPUs (AMD EPYC 9755, Intel Xeon 6975P-C).", "r²SCAN+rVV10 spin–orbit single point in our DFT code (162 atoms): 14 s on one H200.", "r²SCAN+rVV10 spin–orbit single point with a search for a lower electronic state in our DFT code, 3 runs (162 atoms): 12 to 22 s each on one H100."]}